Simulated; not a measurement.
{"material": "amorphous SiO₂/largely crystalline HfO₂ with an oxide layer of 50% La and 50% Lu, at 3.6×10¹⁴ cations/cm²", "family": "thinner and thicker dipole layers between amorphous silica and largely crystalline hafnia", "design": {"dopant": "Lu", "codopant": "La", "share": 50, "cations": 4}, "added_cations_1e14_per_cm2": {"La": 1.81, "Lu": 1.81}, "method": "Learned potentials made this structure. NEP89 quenched the two films, and PET-MAD relaxed them, and then, with every mass set to 25 u, melted the middle of the stack at 5000 K, held it at 3200 K for 4.5 ps, cooled it to 1400 K in 9 ps and then to 100 K, and relaxed it. r²SCAN at 500 eV (PAW, Γ point, dipole correction) then relaxed it for up to 12 steps, towards 0.12 eV/Å. Atoms tagged 0 stayed where the potentials put them, and those tagged 2 moved as one body. The undoped stacks' and crystalline oxides' values were calculated beforehand in the DFT code, with the same PAW files. A threshold shift is the vacuum step of a blank, which is the same stack with a layer of HfO₂, less this stack's. The blank's layer has as many cations as this one. What HSE06 adds to the blank is taken from a blank with eight. No cell was tested for whether bonds still join the silica to the hafnia.", "check_against_measurements": "At this dose the method failed its check. With La, Al and Y, mean shifts from the blank were 0.165 V off, where predicting no shift gives 0.166, though the three came out in the measured order. From the stack with no layer, which wasn't the check's zero, they were 0.05 V off. The measured values were interpolated or scaled from other doses, and the other elements and quantities are unchecked at this one. Measured with La alone, in other stacks: −55 mV for each 10¹⁴/cm² (Suarez-Segovia et al., IEEE Electron Device Letters), and −0.35 V from a cap of unknown dose (Sato et al., VLSI Symposium 2008). No measured shift was compared for Lu.", "limits": "There is no silicon channel, gate metal or fixed charge, and the layer was put at the interface by hand. The potentials have no explicit long-range electrostatics. PET-MAD's energies favour large dipoles more than r²SCAN's do, so it probably exaggerates differences between layers. The slab's free faces can set its gap. The melt's height is fixed by an assumed volume for each oxide, which the added thickness mostly repeats.", "note": "This is one small glass. Its step scatters from glass to glass by 0.6 to 1.2 V, depending on the layer, so only the mean of many is a prediction. A state's shares are as the DFT code divides it among the atoms, and another division would give other shares.", "zero_of_the_shifts": "The blank only adds HfO₂ to HfO₂, which should shift nothing, yet its vacuum step lies 0.21 ± 0.05 V from that of the stack with no layer, for an unknown cause. So the zero of these shifts is unsure by about that much, and those from the blank were mostly more negative than the measured ones.", "threshold_shift_of_all_cells_V": {"mean": -0.319, "standard_error": 0.07, "cells": 128, "mean_from_the_stack_with_no_layer": -0.106}, "r2SCAN": {"vacuum_step_hafnia_less_silica_eV": -1.7, "slab_gap_eV": 3.714, "highest_filled_state_shares": {"Si": 0.02, "O": 0.93, "Hf": 0.0, "Lu": 0.03, "La": 0.02}, "lowest_empty_state_shares": {"Si": 0.0, "O": 0.36, "Hf": 0.55, "Lu": 0.01, "La": 0.08}, "threshold_shift_V": -0.107, "largest_force_left_eV_per_angstrom": 0.08, "dopants": {"La": {"effective_coordination_number": 5.13, "oxygen_bond_angstrom": 2.397, "share_of_its_oxygens_on_Si": 0.27, "share_of_its_oxygens_on_Hf": 0.82}, "Lu": {"effective_coordination_number": 4.52, "oxygen_bond_angstrom": 2.156, "share_of_its_oxygens_on_Si": 0.22, "share_of_its_oxygens_on_Hf": 0.78}}, "Si_O_Si_bridges": 43, "oxygens_on_one_Si": 10, "O_O_bonds": 0}, "structure_from_the_learned_potentials": {"cell_angstrom": [10.5, 10.5, 28.0], "elements": "Si O O Si O O Si O O O O O O O O O O O Si Si O Si O O O O Si Si O O Si O O Si Si O Si O Si Si O O O O Si Si O O O O O O O Si Si O O O Si Si Si O O Si O O O Si O O O Si O Hf Hf O Hf O O O Hf O O Hf O O O O O O Hf Hf Hf O O O O Hf O Hf Hf O O Hf Hf O O Hf O Hf Hf O Hf O Hf O Hf O O O O O Hf O O Hf O O O Hf O O O O O O O O O O O Hf O Hf O O O Lu O La Lu La O O", "tags": "1101100101110010011011110110010001000101000001111001001000110110100010101112221221122122211212112222111212211222211211112211221211212112212211121111111111", "positions_angstrom": [[5.149, 9.023, 11.117], [3.555, 6.753, 9.844], [6.627, 9.704, 5.543], [8.925, 0.875, 10.919], [9.124, 4.245, 13.675], [6.718, 4.893, 7.737], [4.509, 2.993, 8.45], [5.902, 2.863, 9.24], [7.6, 8.615, 7.835], [9.574, 10.332, 11.969], [6.284, 3.701, 13.101], [6.408, 8.464, 10.255], [5.556, 5.339, 5.4], [1.045, 4.351, 6.061], [4.216, 9.907, 10.084], [8.348, 3.036, 8.4], [1.243, 9.675, 5.674], [7.176, 4.608, 10.476], [0.701, 5.809, 11.226], [0.204, 8.68, 6.45], [4.27, 7.889, 11.903], [7.737, 8.967, 9.446], [1.669, 0.343, 12.632], [0.637, 6.795, 9.948], [4.457, 6.346, 7.519], [8.034, 0.033, 9.818], [3.701, 6.446, 11.417], [7.862, 9.688, 6.62], [9.864, 2.401, 6.363], [0.276, 4.335, 10.711], [4.021, 10.445, 8.56], [7.293, 3.114, 5.952], [2.915, 6.08, 5.427], [0.726, 2.918, 10.003], [3.371, 5.82, 8.582], [4.822, 3.277, 6.871], [7.117, 3.914, 8.981], [9.044, 8.157, 9.922], [1.555, 5.878, 6.316], [6.428, 4.887, 11.938], [3.652, 4.265, 9.0], [3.831, 10.454, 5.439], [1.917, 5.953, 7.897], [3.85, 1.557, 8.649], [6.113, 4.17, 6.398], [0.574, 9.733, 12.239], [4.877, 5.362, 11.736], [4.357, 9.262, 14.503], [5.681, 9.968, 12.318], [1.891, 1.73, 6.292], [5.171, 9.845, 7.578], [2.113, 2.553, 10.675], [8.015, 0.734, 7.108], [0.844, 2.901, 6.797], [8.892, 5.804, 13.331], [9.223, 9.119, 5.942], [2.683, 10.059, 7.724], [0.941, 3.118, 8.41], [0.136, 8.306, 9.604], [5.535, 10.221, 13.936], [2.395, 0.167, 6.237], [2.236, 5.892, 11.88], [8.885, 6.653, 14.732], [8.362, 2.306, 6.929], [0.928, 9.205, 10.69], [4.749, 7.971, 5.52], [0.517, 7.113, 6.059], [4.431, 6.442, 5.905], [10.152, 6.232, 12.402], [0.293, 8.938, 8.057], [10.102, 1.762, 10.222], [5.069, 9.499, 5.979], [9.338, 1.228, 14.341], [0.474, 2.088, 18.288], [5.805, 9.149, 18.435], [3.718, 9.122, 20.781], [4.836, 7.373, 21.07], [6.201, 0.37, 22.542], [5.359, 7.116, 16.409], [3.717, 5.627, 20.781], [4.833, 0.372, 21.067], [3.181, 3.334, 14.428], [5.064, 7.318, 19.016], [7.499, 9.116, 22.17], [3.718, 2.124, 20.779], [3.964, 9.196, 17.556], [8.969, 5.619, 20.781], [6.245, 2.116, 20.583], [8.643, 0.366, 22.592], [2.256, 7.346, 19.087], [8.146, 2.585, 13.581], [2.251, 9.12, 22.174], [1.061, 5.856, 18.467], [3.394, 3.874, 22.593], [4.995, 1.253, 13.956], [10.143, 7.448, 18.817], [8.643, 3.864, 22.591], [4.833, 3.875, 21.067], [8.648, 7.368, 22.598], [7.496, 2.115, 22.168], [3.665, 8.067, 15.838], [6.886, 10.054, 14.805], [4.939, 1.964, 16.762], [2.248, 2.122, 22.169], [2.522, 4.701, 15.865], [0.952, 3.873, 22.543], [8.97, 9.116, 20.781], [2.108, 9.147, 18.5], [2.948, 5.375, 17.763], [10.087, 7.368, 21.073], [10.083, 3.867, 21.068], [0.999, 9.111, 20.59], [7.498, 5.617, 22.17], [2.175, 0.735, 18.577], [9.067, 9.105, 18.284], [3.4, 7.375, 22.6], [3.708, 2.01, 18.273], [9.454, 9.222, 16.347], [4.819, 3.668, 18.927], [7.456, 7.936, 17.991], [6.247, 9.114, 20.586], [6.206, 7.368, 22.544], [5.156, 2.986, 15.03], [2.069, 2.912, 17.258], [6.202, 3.871, 22.542], [2.248, 5.623, 22.173], [0.681, 5.623, 16.489], [0.995, 2.116, 20.585], [1.71, 8.633, 16.603], [8.405, 0.457, 15.821], [6.246, 5.618, 20.585], [4.605, 4.626, 16.104], [0.996, 5.616, 20.588], [10.467, 3.936, 18.939], [9.303, 1.885, 17.181], [3.394, 0.374, 22.592], [8.968, 2.115, 20.778], [4.983, 0.502, 19.015], [0.957, 7.367, 22.549], [0.952, 0.372, 22.543], [10.184, 0.182, 18.967], [4.999, 5.537, 18.015], [6.905, 4.939, 17.49], [10.084, 0.367, 21.068], [0.552, 8.637, 13.416], [7.973, 1.871, 11.754], [7.158, 2.363, 15.423], [7.415, 6.624, 16.361], [7.416, 5.996, 12.631], [7.114, 2.548, 18.137], [0.42, 7.602, 15.171], [3.131, 1.866, 12.424], [7.421, 10.483, 17.847], [2.609, 6.568, 15.003]]}, "structure_after_r2SCAN": {"cell_angstrom": [10.5, 10.5, 28.0], "elements": "Si O O Si O O Si O O O O O O O O O O O Si Si O Si O O O O Si Si O O Si O O Si Si O Si O Si Si O O O O Si Si O O O O O O O Si Si O O O Si Si Si O O Si O O O Si O O O Si O Hf Hf O Hf O O O Hf O O Hf O O O O O O Hf Hf Hf O O O O Hf O Hf Hf O O Hf Hf O O Hf O Hf Hf O Hf O Hf O Hf O O O O O Hf O O Hf O O O Hf O O O O O O O O O O O Hf O Hf O O O Lu O La Lu La O O", "tags": "1101100101110010011011110110010001000101000001111001001000110110100010101112221221122122211212112222111212211222211211112211221211212112212211121111111111", "positions_angstrom": [[5.204, 9.026, 11.061], [3.577, 6.789, 9.817], [6.627, 9.704, 5.543], [8.912, 0.884, 10.871], [9.228, 4.455, 13.519], [6.718, 4.893, 7.737], [4.509, 2.993, 8.45], [5.893, 2.887, 9.268], [7.6, 8.615, 7.835], [9.543, 10.326, 11.92], [6.446, 3.894, 13.032], [6.414, 8.396, 10.191], [5.556, 5.339, 5.4], [1.045, 4.351, 6.061], [4.233, 9.913, 10.077], [8.348, 3.036, 8.4], [1.243, 9.675, 5.674], [7.239, 4.678, 10.429], [0.76, 5.848, 11.129], [0.204, 8.68, 6.45], [4.289, 7.951, 11.889], [7.757, 8.944, 9.437], [1.605, 0.448, 12.579], [0.724, 6.84, 9.866], [4.457, 6.346, 7.519], [8.024, 0.02, 9.789], [3.731, 6.507, 11.388], [7.862, 9.688, 6.62], [9.864, 2.401, 6.363], [0.285, 4.373, 10.668], [4.021, 10.445, 8.56], [7.293, 3.114, 5.952], [2.915, 6.08, 5.427], [0.73, 2.932, 9.997], [3.371, 5.82, 8.582], [4.822, 3.277, 6.871], [7.117, 3.914, 8.981], [9.07, 8.148, 9.923], [1.555, 5.878, 6.316], [6.512, 5.054, 11.857], [3.652, 4.265, 9.0], [3.831, 10.454, 5.439], [1.917, 5.953, 7.897], [3.85, 1.557, 8.649], [6.113, 4.17, 6.398], [0.578, 9.801, 12.142], [4.949, 5.464, 11.682], [4.499, 9.55, 14.324], [5.865, 9.993, 12.166], [1.891, 1.73, 6.292], [5.171, 9.845, 7.578], [2.13, 2.605, 10.66], [8.015, 0.734, 7.108], [0.844, 2.901, 6.797], [8.972, 6.006, 13.167], [9.223, 9.119, 5.942], [2.683, 10.059, 7.724], [0.941, 3.118, 8.41], [0.153, 8.326, 9.58], [5.75, 10.398, 13.74], [2.395, 0.167, 6.237], [2.276, 5.906, 11.827], [9.026, 6.87, 14.545], [8.362, 2.306, 6.929], [0.945, 9.285, 10.609], [4.749, 7.971, 5.52], [0.517, 7.113, 6.059], [4.431, 6.442, 5.905], [10.2, 6.403, 12.216], [0.293, 8.938, 8.057], [10.113, 1.769, 10.212], [5.069, 9.499, 5.979], [9.569, 1.452, 14.125], [0.692, 2.296, 18.007], [6.024, 9.363, 18.152], [3.944, 9.335, 20.49], [5.061, 7.587, 20.779], [6.426, 0.584, 22.252], [5.524, 7.322, 16.144], [3.942, 5.841, 20.491], [5.059, 0.586, 20.777], [3.36, 3.443, 14.215], [5.27, 7.531, 18.731], [7.725, 9.33, 21.88], [3.944, 2.338, 20.489], [4.185, 9.393, 17.29], [9.194, 5.833, 20.491], [6.47, 2.33, 20.293], [8.869, 0.58, 22.302], [2.466, 7.536, 18.837], [8.31, 2.761, 13.41], [2.476, 9.334, 21.884], [1.261, 6.056, 18.197], [3.62, 4.088, 22.303], [5.261, 1.442, 13.683], [10.354, 7.639, 18.539], [8.869, 4.078, 22.301], [5.059, 4.089, 20.777], [8.874, 7.582, 22.308], [7.721, 2.329, 21.878], [3.827, 8.268, 15.579], [7.096, 10.202, 14.602], [5.14, 2.158, 16.515], [2.473, 2.336, 21.879], [2.713, 4.88, 15.585], [1.177, 4.086, 22.253], [9.196, 9.33, 20.49], [2.373, 9.344, 18.262], [3.133, 5.59, 17.476], [10.313, 7.582, 20.782], [10.309, 4.081, 20.778], [1.224, 9.325, 20.3], [7.724, 5.831, 21.88], [2.37, 0.934, 18.281], [9.283, 9.307, 18.049], [3.625, 7.588, 22.31], [3.914, 2.216, 18.012], [9.68, 9.399, 16.118], [5.007, 3.888, 18.648], [7.67, 8.136, 17.768], [6.472, 9.328, 20.296], [6.432, 7.582, 22.253], [5.336, 3.172, 14.78], [2.291, 3.129, 16.998], [6.427, 4.085, 22.251], [2.473, 5.837, 21.883], [0.859, 5.778, 16.223], [1.22, 2.33, 20.295], [1.918, 8.809, 16.386], [8.633, 0.627, 15.576], [6.472, 5.832, 20.295], [4.787, 4.83, 15.819], [1.222, 5.83, 20.297], [10.686, 4.147, 18.657], [9.523, 2.088, 16.914], [3.62, 0.588, 22.302], [9.193, 2.329, 20.487], [5.186, 0.701, 18.735], [1.182, 7.581, 22.258], [1.178, 0.586, 22.252], [10.376, 0.404, 18.696], [5.158, 5.748, 17.74], [7.071, 5.129, 17.206], [10.31, 0.58, 20.778], [0.66, 8.674, 13.267], [7.965, 1.919, 11.664], [7.358, 2.487, 15.227], [7.576, 6.847, 16.134], [7.479, 6.205, 12.51], [7.343, 2.77, 17.831], [0.568, 7.744, 15.047], [3.18, 1.832, 12.356], [7.644, 10.68, 17.568], [2.803, 6.754, 14.751]]}, "run_times": ["melt and quench of 2 cells with the learned potential PET-MAD, 64 runs (154 atoms): 2,233 to 4,545 s each on 4 vCPUs (AMD EPYC, Intel Xeon).", "r²SCAN relaxation, 128 runs (154 atoms): 103 to 852 s each on 16 vCPUs (AMD EPYC, Intel Xeon).", "HSE06 single point, 4 runs (154 atoms): 422 to 694 s each on 16 vCPUs (AMD EPYC)."]}